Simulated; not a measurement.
{"formula": "TbVO4", "space_group": "I4_1/amd", "property": "the elastic constants, and the bulk, shear and Young's moduli", "method": {"name": "small strains, starting from the crystal as relaxed in r²SCAN+rVV10", "program": "our DFT code", "run_in": "r²SCAN+rVV10", "as_run": ["Our DFT code strained the relaxed crystal, in r²SCAN+rVV10."], "in_general": "The cell is strained slightly along each independent direction, its atoms are relaxed, and the elastic constants are read from the stresses, in the ground state's own method and magnetic order. The moduli are Hill's means for a dense polycrystal at 0 K. They say how a perfect crystal gives at first, and nothing of when it yields or breaks. Our DFT code, VASP or ABINIT gives the forces and stresses, and our own scripts fit the constants to them. Outside our DFT code they also relax the atoms, and they correct VASP's stress for its cutoff.", "caveats": ["Our PAW files hold the 4f electrons of Tb in the core, as those of a trivalent ion, so its 4f moments and levels are left out unless a method treats that shell by name."]}, "notes": ["Our DFT code strained the relaxed crystal, in r²SCAN+rVV10."], "caution": "Some of these results are doubtful; see the notes after them.", "values": {"bulk_modulus_in_GPa": 148, "shear_modulus_in_GPa": 53, "Young's_modulus_in_GPa": 142}, "structure": {"origin_choice": 2, "cell": {"a": 7.13, "c": 6.281}, "sites": [["Tb", "4a", 0, 0.75, 0.125], ["V", "4b", 0, 0.25, 0.375], ["O", "16h", 0, 0.0662, 0.2014]], "relaxed_in": "r²SCAN+rVV10", "starting_structure": "a measured one from the Crystallography Open Database"}, "notes_on_the_results": {"notes": ["Elastic constants in GPa (atoms relaxed under strains of about 1%, x along a and y in the plane of a and b): C₁₁ = 272, C₁₂ = 51.9, C₁₃ = 91.4, C₃₃ = 334, C₄₄ = 49.0, C₆₆ = 15.7.", "A polycrystal, by Hill's mean: bulk modulus 148 GPa, shear modulus 53.1 GPa, Young's modulus 142 GPa, Poisson's ratio 0.34. The crystal is so anisotropic that the mean is only a rough guide, since Reuss's and Voigt's bounds put the shear modulus between 40.5 and 65.6 GPa."]}, "run_times": {"this_calculation": ["Our DFT code, r²SCAN+rVV10 relaxation in a fixed cell for the elastic constants, 4 runs (12 atoms, 5×5×5 k-mesh): from 8 s (4 steps) to 13 s (5 steps) on 16 vCPUs, summing to 42 s."]}}